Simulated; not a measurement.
{"material": "amorphous Al₀.₈Y₀.₂O₁.₂₉N₀.₁₄ on AlGaAs₂", "family": "amorphous insulators on silicon, germanium and other cubic channels", "design": {"channel": "AlGaAs2", "host": "Al", "guest": "Y", "share": 0.2, "nitrogen": 0.1}, "what": "band alignment of amorphous Al₀.₈Y₀.₂O₁.₂₉N₀.₁₄ and AlGaAs₂(001), as the mean of 10 stacks", "method": "A stack is periodic, with two abrupt interfaces on AlGaAs₂(001), and has no native oxide, interlayer or hydrogen. No fixed charge is added. Both of the channel's faces end in Al and Ga. The insulator has just enough extra anions to take the electrons of the faces' cut bonds. The channel is an unstrained, ordered cell of eight atoms, and not a random alloy. The insulator was melted and quenched between the faces by the learned potential PET-MAD, with every mass set to 25 u, under restraints that keep the channel whole, its back bonds free of anions, the anions apart and the film unpolarised. Then r²SCAN relaxed it for up to about eight steps at one k-point, with the channel's inner planes held, and lined up the two sides by the potentials at their atoms. The insulator's edges are medians over 6 cells of the glass alone, which PET-MAD quenched and r²SCAN relaxed. They are from PBE0 with 1/ε∞ of exact exchange, in one snapshot of PET-MAD's zero-point and 300 K vibrations. The channel's edges are HSE06's at r²SCAN's lattice, with the valence edge raised as spin–orbit coupling raises r²SCAN's. The code is our DFT code, but for the channel's lattice and spin–orbit shift and the glass's ε∞, which are VASP's. VASP is version 6.6.1, in our patched build r9 for the channel, and our patched build r10 for the permittivity. Stacks and cells of the glass are tested by their structures, with limits of our own, and those that fail are left out of the means. A stack fails if no chain of bonds leads through its insulator, if it holds a molecule of N₂, or if it partly crystallised. A cell of the glass fails for either of the last two reasons, and also counts as partly crystallised if neighbouring cations' bond-order vectors q₆ overlap by over 0.5 on average. One with a bond between two anions is also run in r²SCAN on 2×2×2 k-points, and fails unless it has a gap of at least 0.5 eV there. Any that fail several tests are counted under only one. The method's own check against measurements was made without these tests. PET-MAD gives forces in two ways, as the gradient of its energy and by a quicker direct prediction, which needn't agree with it. The glass alone was quenched with the gradient. The stacks, and the glasses in the method's own check against measurements, were quenched with the direct forces. On average, the middles of the stacks' films are 95% as dense as the glass. The optical permittivity is from r²SCAN in VASP.", "check_against_measurements": {"summary": "This method failed its check, against internal photoemission from one group on 12 channels and photoemission from seven groups on silicon. Between channels, a change in the insulator's conduction edge over the channel's valence edge was 0.68 eV off (root mean square), where 0.5 was allowed and predicting no change gives 0.70. A change of insulator was 0.69 eV off for electrons, against 0.64, and 0.87 for holes, against 0.92. Without silica, both were about twice as far off as predicting no change. Against internal photoemission, the conduction edges of insulators other than silica lay 0.5 eV too low on silicon, on average, and 0.5 eV too high on germanium. Barriers for holes were 0.7 eV too high on average, and Al₂O₃'s and HfO₂'s on silicon 0.9 to 2.3 eV too high. Nine of the alloy channels weren't compared, SiGe among them. The channel's gap, which the barrier for electrons subtracts, is unchecked, as are the density, the permittivity and the bonds.", "properties": {}}, "caveats": ["The potential feels no long-range field, and it sets where the ions near the interface end up, and so the interface's dipole. Melting eight pairs again in r²SCAN moved their mean barriers by up to 0.7 eV, and the standard errors leave that out.", "A stack has a gap if r²SCAN gives it over 0.3 eV at its one k-point. The others are averaged in, and the mean is unsound if they are the majority.", "By our own rule, a cell is partly crystallised if its cations' strongest Bragg peak is over half a perfect crystal's. Glassy ones have 0.15 to 0.4 of it, and some lie between.", "The hybrid's gaps of these glasses can miss those of real films by about 2 eV either way. Silica's is 9.9 eV against a measured 8.9 (Afanas'ev and Stesmans, 2000)."], "percent_of_stacks_with_a_gap": 100.0, "channel_gap_ev": 1.736, "values": {"electron_barrier_ev": 1.374, "hole_barrier_ev": 3.145, "insulator_gap_ev": 6.254, "density_g_cm3": 3.499, "optical_permittivity": 3.098}, "standard_errors_of_sampling": {"electron_barrier_ev": 0.094, "hole_barrier_ev": 0.145, "insulator_gap_ev": 0.148, "density_g_cm3": 0.029, "optical_permittivity": 0.021}, "standard_deviation_between_stacks_ev": 0.24, "with_the_glass_edges_from": {"r2scan": {"electron_barrier_ev": 0.702, "hole_barrier_ev": 1.644}, "hse06": {"electron_barrier_ev": 0.92, "hole_barrier_ev": 2.398}, "dielectric_dependent_pbe0_at_rest": {"electron_barrier_ev": 1.488, "hole_barrier_ev": 3.23}}, "tests_of_the_structures": {"stacks": {"calculated": 10, "passed": 10}, "cells_of_the_glass": {"calculated": 6, "passed": 6}}, "definitions": "The barrier for holes is the channel's valence edge less the insulator's, and that for electrons is the insulator's conduction edge less the channel's. By our own rule, the glass's valence edge passes over one filled level for every 20 anions, which in oxides usually puts it 0.2 to 0.7 eV under the highest, and with nitrogen can put it further. Its conduction edge passes over up to as many empty levels that are spread over fewer than ten atoms.", "run_times": ["r²SCAN and HSE06 on the channel's crystal in our DFT code (8 atoms): 41 s on 16 vCPUs (AMD EPYC).", "melt and quench of the insulator on the channel with PET-MAD, 10 runs (245 atoms): 1,083 to 1,680 s each on 16 vCPUs (AMD EPYC).", "r²SCAN relaxation of the stack in our DFT code, 10 runs (245 atoms): 152 to 309 s each on 16 vCPUs (AMD EPYC, Intel Xeon).", "melt, quench and vibrations of the glass with PET-MAD, on its energy's gradient, 6 runs (119 atoms): 2,764 to 5,544 s each on 4 vCPUs (AMD EPYC, Intel Xeon).", "r²SCAN relaxation of the glass in our DFT code, 6 runs (119 atoms): 81 to 229 s each on 16 vCPUs (AMD EPYC, Intel Xeon).", "levels of the glass in our DFT code, once with HSE06 and twice with dielectric-dependent PBE0, 6 runs (119 atoms): 150 to 513 s each on 16 vCPUs (AMD EPYC, Intel Xeon)."]}